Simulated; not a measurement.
{"formula": "MgMoO4", "space_group": "I4_1/amd", "property": "Seebeck coefficient against doping and temperature", "of": {"carriers": "electrons"}, "method": {"name": "Boltzmann equation at a constant relaxation time, on HSE06's bands with spin–orbit coupling, as our own script fitted them to its levels and r²SCAN's", "program": "The DFT code and BoltzTraP2 26.3.1", "known_error": "In our only tests with gaps over 1 eV in r²SCAN, on three oxides and TiCoSb, whose gaps reach 2.2 eV, it fell short of all 14 measured coefficients, typically by a third."}, "notes": ["BoltzTraP2 interpolated the bands from 113 k-points that symmetry leaves distinct, and misses further points near the edges by about 1 meV.", "Each mass is that of one parabolic band with as many electrons and the same conductivity or Seebeck coefficient.", "The values without an axis are for grains of all orientations side by side.", "While one sign of carrier conducts, the coefficient depends on how the relaxation time changes with energy, and not on its length. The second set of values has scattering in proportion to the density of states, which in doped crystals missed measurements by more, nearly always falling short, and sometimes had the wrong sign.", "Doping only moves the Fermi level in the static crystal's bands, which is crude at 10²¹ per cm³. Phonon drag and polarons are left out, and whether the crystal can be so doped or so heated isn't calculated.", "The remaining notes are on the crystal's structure and ground state.", "In a wide-gap oxide of Ti, V, Nb, Ta, Mo or W, the gap in r²SCAN is typically 0 to 15% below the measured edge of absorption, by our tests."], "caution": "The crystal's structure or ground state is in some doubt; see the notes after the results.", "values": {"net_doping_per_cm3": [1e+18, 1e+19, 1e+20, 1e+21], "seebeck_coefficient_microvolt_per_K": {"300 K": [-554, -358, -174, -78], "600 K": [-675, -478, -287, -142], "900 K": [-757, -558, -364, -189]}, "seebeck_coefficient_with_scattering_by_density_of_states_microvolt_per_K": {"300 K": [-498, -302, -124, 16], "600 K": [-589, -391, -198, -31], "900 K": [-655, -457, -260, -80]}, "seebeck_coefficient_by_axis_microvolt_per_K": {"a": {"300 K": [-555, -358, -175, -85], "600 K": [-679, -481, -291, -146], "900 K": [-758, -560, -365, -189]}, "c": {"300 K": [-554, -357, -172, -68], "600 K": [-669, -472, -281, -135], "900 K": [-754, -556, -361, -189]}}, "conductivity_over_relaxation_time_1e18_per_ohm_m_s": {"300 K": [0.017, 0.17, 1.7, 13], "600 K": [0.014, 0.14, 1.4, 11], "900 K": [0.01, 0.1, 1.0, 8.6]}, "conductivity_over_relaxation_time_by_axis_1e18_per_ohm_m_s": {"a": {"300 K": [0.015, 0.15, 1.5, 12], "600 K": [0.013, 0.13, 1.2, 10], "900 K": [0.0095, 0.095, 0.93, 8.0]}, "c": {"300 K": [0.021, 0.21, 2.0, 16], "600 K": [0.017, 0.17, 1.6, 13], "900 K": [0.012, 0.12, 1.2, 9.9]}}, "fermi_level_above_the_conduction_band_bottom_eV": {"300 K": [-0.1, -0.04, 0.03, 0.18], "600 K": [-0.27, -0.15, -0.02, 0.14], "900 K": [-0.48, -0.3, -0.12, 0.08]}, "conductivity_mass_in_electron_masses": {"300 K": [1.6, 1.7, 1.7, 2.1], "600 K": [2.0, 2.0, 2.1, 2.6], "900 K": [2.7, 2.7, 2.8, 3.3]}, "seebeck_mass_in_electron_masses": {"300 K": [1.6, 1.6, 1.6, 2.7], "600 K": [2.0, 2.1, 2.1, 2.8], "900 K": [2.6, 2.6, 2.6, 2.9]}, "highest_power_factor_over_relaxation_time_1e10_W_per_m_K2_s": {"300 K": 8.0, "600 K": 22, "900 K": 31}, "doping_at_that_power_factor_per_cm3": {"300 K": 1e+21, "600 K": 1e+21, "900 K": 1e+21}, "seebeck_coefficient_at_that_power_factor_microvolt_per_K": {"300 K": -78, "600 K": -142, "900 K": -189}, "with_a_coefficient_of_at_least_100_microvolt_per_K": {"highest_power_factor_over_relaxation_time_1e10_W_per_m_K2_s": {"300 K": 5.6}, "doping_at_that_power_factor_per_cm3": {"300 K": 4e+20}, "seebeck_coefficient_at_that_power_factor_microvolt_per_K": {"300 K": -101}}, "gap_of_these_bands_eV": 5.18}, "structure": {"origin_choice": 2, "cell": {"a": 6.725, "c": 6.638}, "sites": [["Mg", "4a", 0, 0.75, 0.125], ["Mo", "4b", 0, 0.25, 0.375], ["O", "16h", 0, 0.0402, 0.2152]], "relaxed_in": "r²SCAN", "starting_structure": "a guess, made by putting other elements into a known structure and scaling its cell"}, "ground_state": {"method": "r²SCAN", "program": "dft", "energy_above_hull_meV_per_atom": 88, "magnetic_order": "none"}, "notes_on_the_results": {"notes": ["The bands are r²SCAN's, corrected by a fit to HSE06's own levels at 44 k-points. Near the edges the fit misses a point that is left out of it by about 2 meV, on average.", "The bands have a gap of 5.18 eV, against a gap of 4.12 eV in r²SCAN with spin–orbit coupling.", "Within 0.3 eV of their bottom, the conduction bands have minima at Γ (one valley), at a point near k = (0, 0, 0.57) (2 valleys, 0.18 eV higher) and at a point near k = (0.05, 0.05, 0.31) (2 valleys, 0.27 eV higher). Here k is in the reciprocal axes of the conventional cell. Valleys with a barrier of under 15 meV between them count as one.", "The highest power factor is sought among the dopings of 10¹⁷ to 10²¹ per cm³ that give the coefficient the carriers' own sign, and leave the Fermi level within 0.5 eV of the gap. At 300, 600 and 900 K it is still rising at one of those limits. At 300 K its coefficient is under 100 μV/K in size, so the carriers' own conduction of heat would leave a poor thermoelectric.", "The remaining notes are on the crystal's structure and ground state.", "The crystal lies 88 meV per atom above another structure of this formula, a measured one (COD 2300504) in space group C2/m."]}, "run_times": {"this_property": ["r²SCAN+SOC single point with band energies, 2 runs (12 atoms, 4×4×4 k-mesh): 5 s (bands at 36 k-points) and 19 s (bands at 105 k-points) on 16 vCPUs (AMD EPYC).", "r²SCAN+SOC single point with band energies (12 atoms, 4×4×4 k-mesh, bands at 6 k-points): 13 s on 4 vCPUs (Intel Xeon).", "Gaussian-process model of a hybrid's correction to the bands, 3 runs: 2 s each on 4 vCPUs (AMD EPYC), summing to 6 s.", "HSE06+SOC single point with band energies, 2 runs (12 atoms, 3×3×3 k-mesh, light settings): 43 s (bands at 17 k-points) and 1.7 min (bands at 21 k-points) on 16 vCPUs.", "BoltzTraP2, band interpolation and Boltzmann transport (12 atoms, 12 bands, 113 irreducible k-points): 7 s on 4 vCPUs (AMD EPYC).", "BoltzTraP2, band interpolation and search for valleys (12 atoms, 12 bands, 113 irreducible k-points): 3 s on 4 vCPUs (AMD EPYC).", "Together these used 47 vCPU-minutes."]}}